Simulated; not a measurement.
{"formula": "MgRhBi", "space_group": "F-43m", "property": "relaxed structure and formation energy", "method": {"name": "r²SCAN", "program": "dft", "known_error": "On compounds other than oxides and halides in our tests, it missed measured formation enthalpies by 0.06 eV per atom and volumes by 1.6% on average. Its competing phases and elements may have used one too. Put on one zero, their energies agreed within 0.13 meV per atom in nine of ten, but about one magnetic run in fifty ended in another state."}, "notes": ["A learned potential took the relaxation's first steps, and DFT finished it. No distortion of lower symmetry was looked for, except any that an order of spins or orbitals brings, so the crystal may be unstable against one.", "The values with spin–orbit coupling rest on a further run, with no atom moved. All the others leave it out. In our tests on four compounds of Pb, formation energies lay 0.12 eV per atom below measured enthalpies on average without the coupling, and 0.03 below with it.", "The hull is built from a list of measured and predicted phases of these elements, in the same method. Most of those were relaxed by a learned potential and then loosely by DFT, which in a few left the potential's cell as it was.", "In our tests the cohesive energies of 22 transition metals missed by 0.4 eV per atom on average, and a compound carries its elements' errors in proportion.", "Without spin–orbit coupling, which lowers free atoms of Tl, Pb, Bi and Po, the cohesive energy is too high.", "The states at the Fermi level are averaged over about 0.1 eV.", "The formation energy is relative to hcp Mg, fcc Rh and rhombohedral Bi.", "Our list of phases has no other structure of this formula, so none was compared."], "structure": {"cell": {"a": 6.356}, "sites": [["Mg", "4a", 0, 0, 0], ["Rh", "4c", 0.25, 0.25, 0.25], ["Bi", "4b", 0.5, 0.5, 0.5]], "relaxed_in": "r²SCAN", "before_relaxation": {"source": "a calculated one, made by putting other elements into a structure from the Materials Project or the Crystallography Open Database and relaxing it with the learned potential PET-OMat", "space_group": "F-43m", "cell": {"a": 6.415}, "sites": [["Mg", "4a", 0, 0, 0], ["Rh", "4c", 0.25, 0.25, 0.25], ["Bi", "4b", 0.5, 0.5, 0.5]]}}, "values": {"formation_energy_eV_per_atom": -0.344, "energy_above_hull_meV_per_atom": 34, "cohesive_energy_eV_per_atom": 3.49, "band_gap_eV": 0.0, "states_at_fermi_level_per_eV_per_atom": 0.59, "unenhanced_sommerfeld_coefficient_mJ_per_K2_per_mol_of_atoms": 1.38, "density_g_per_cm3": 8.7, "volume_Å3_per_atom": 21.4, "magnetic_order": "none", "formation_energy_with_spin_orbit_eV_per_atom": -0.295, "band_gap_with_spin_orbit_eV": 0.0, "states_at_fermi_level_with_spin_orbit_per_eV_per_atom": 0.61, "dimensions_of_bonding": 3, "is_polar": false, "nearest_neighbours_Å": {"Mg–Rh": 2.75, "Rh–Bi": 2.75}, "neighbours": {"Mg": "4 Rh at 2.75 Å and 6 Bi at 3.18 Å", "Rh": "4 Mg at 2.75 Å and 4 Bi at 2.75 Å", "Bi": "4 Rh at 2.75 Å and 6 Mg at 3.18 Å"}, "lowest_mixture_of_other_formulas": [{"formula": "Mg3Rh4Bi", "space_group": "Im-3m", "share_of_atoms": 0.547, "formation_energy_eV_per_atom": -0.487, "structure_is_from": "our own calculations"}, {"formula": "RhBi3", "space_group": "Im-3", "share_of_atoms": 0.239, "formation_energy_eV_per_atom": -0.176, "structure_is_by_analogy": true}, {"formula": "Mg3Bi2", "space_group": "Ia-3", "share_of_atoms": 0.214, "formation_energy_eV_per_atom": -0.324, "structure_is_from": "the Materials Project"}], "energy_above_that_mixture_meV_per_atom": 34}, "notes_on_the_results": {"notes": ["The relaxed crystal is itself among the listed phases, one from Alexandria.", "No lower state came from starting with parallel or opposed spins."]}, "run_times": {"relaxation_and_ground_state": ["The learned potential PET-MAD, first guess at the structure, which DFT may not use (3 atoms): 14 s on 4 vCPUs (AMD EPYC).", "r²SCAN single point, 7 runs: from 5 s (3 atoms, 8×8×8 k-mesh, light settings) to 10 s (6 atoms, 256 k-points, spin-polarised, light settings) on 4 vCPUs (AMD EPYC), summing to 50 s.", "r²SCAN relaxation, 2 runs (3 atoms, 4 steps): 9 s (8×8×8 k-mesh) and 16 s (15×15×15 k-mesh) on 4 vCPUs (AMD EPYC).", "r²SCAN single point with band energies (3 atoms, 9×9×9 k-mesh, bands at 132 k-points): 7 s on 4 vCPUs (AMD EPYC).", "r²SCAN single point with density of states (3 atoms, 13×13×13 k-mesh): 10 s on 4 vCPUs (AMD EPYC).", "r²SCAN+SOC single point with density of states (3 atoms, 13×13×13 k-mesh): 10 s on 16 vCPUs (AMD EPYC).", "Together these used 9.7 vCPU-minutes."]}}